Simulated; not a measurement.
{"formula": "CaTi3O7", "space_group": "Pnma", "property": "effective masses", "method": {"name": "r²SCAN without spin–orbit coupling or phonons, as the bare bands' conductivity masses, averaged over each edge's carriers at 300 K", "program": "The DFT code and BoltzTraP2 26.3.1", "known_error": "We have no test on bands as narrow as its holes', whose masses depend strongly on the functional, and whose real carriers often hop as small polarons, while in our tests the electrons' masses of 12 semiconductors were 8% off HSE06's."}, "notes": ["A carrier's mass is the harmonic mean over directions.", "The distance to the next band is the least at one k-point, among the states within 0.1 eV of the edge.", "Values are capped at 50 mₑ. A heavier mass is only rough, and the interpolation's noise can make it far too light.", "Coordinates of k are in the reciprocal axes of the conventional cell.", "The remaining notes are on the crystal's structure and ground state.", "In a wide-gap oxide of Ti, V, Nb, Ta, Mo or W, the gap in r²SCAN is typically 0 to 15% below the measured edge of absorption, by our tests."], "structure": {"cell": {"a": 10.282, "b": 10.553, "c": 5.375}, "sites": [["Ca", "4c", 0.0783, 0.25, 0.1924], ["Ti", "4c", 0.2939, 0.25, 0.7075], ["Ti", "8d", 0.1859, 0.5211, 0.7163], ["O", "4c", 0.4564, 0.25, 0.6892], ["O", "8d", 0.0314, 0.5667, 0.7351], ["O", "8d", 0.227, 0.1209, 0.4741], ["O", "8d", 0.2326, 0.1206, 0.9516]], "relaxed_in": "r²SCAN", "starting_structure": "a calculated one from the Materials Project"}, "values": {"electron_mass_mₑ": 1.5, "electron_masses_by_direction_mₑ": {"along c": 0.92, "along b": 1.1, "along a": "over 50"}, "electron_density_of_states_mass_mₑ": 3.7, "effective_density_of_conduction_states_at_300_K_per_cm3": 1.8e+20, "conduction_bottom_at": "Γ", "distance_to_the_next_conduction_band_eV": 0.0, "hole_mass_mₑ": 4.7, "hole_masses_by_direction_mₑ": {"along c": 2.2, "along b": 7.7, "along a": 22}, "hole_density_of_states_mass_mₑ": 7.2, "effective_density_of_valence_states_at_300_K_per_cm3": 4.8e+20, "valence_top_at": "zone-boundary point k = (0.5, 0, 0)", "distance_to_the_next_valence_band_eV": 0.0}, "ground_state": {"method": "r²SCAN", "program": "dft", "energy_above_hull_meV_per_atom": 92, "magnetic_order": "none"}, "notes_on_the_results": {"notes": ["The conduction band comes within 0.02 eV of its bottom at the zone-boundary point k = (0.5, 0, 0) too.", "Electrons, whose edge lies at Γ: 0.92 mₑ along c, 1.15 along b and 790 along a, with a harmonic mean of 1.53. Their band comes within 0.02 eV of that edge at the zone-boundary point k = (0.5, 0, 0), where the gap counts as direct. Their density-of-states mass, with all bands and valleys, is 3.73 mₑ. At the edge's own wavevector, the next band lies 0.01 eV higher. Among the states within 0.1 eV of the edge, that vertical distance falls to zero.", "Two bands meet at the valence top."]}, "run_times": {"this_property": ["r²SCAN single point with band energies, 7 runs (44 atoms, 24 k-points): from 13 s (bands at 2 k-points) to 90 s (bands at 320 k-points) on 16 vCPUs (AMD EPYC), summing to 5.9 min.", "BoltzTraP2, band interpolation and Boltzmann transport (44 atoms, 14 bands, 458 irreducible k-points): 11 s on 4 vCPUs (Intel Xeon).", "Together these used 95 vCPU-minutes."]}}